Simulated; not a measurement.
{"formula": "Ra2CrNpO6", "space_group": "Fm-3m", "property": "orbital make-up of the electronic states", "method": {"name": "r²SCAN+U (U = 1 eV on Cr and 1 eV on Np), with Löwdin's projections of the states", "program": "dft", "known_error": "We haven't tested it with a U on an f shell, and without a U another choice of orbitals often changes a share by 10 to 60% of itself, and typically moves a centre by 0.1 eV, or by 0.3 for an early metal's d and 0.7 for a metal's p."}, "notes": ["The DFT code projects the states on free atoms' orbitals, made orthogonal by Löwdin's method, and our own script averages over energy, so counts and shares are approximate.", "A shell's centre is the mean energy of the middle 80% of its filled states, over all its element's atoms, and its marks are the means around their 10% and 90% points. Its count includes its share of the bonds, so a formally empty shell has one too.", "What a shell has below the lowest energy that is counted, as in the 2s bands of N, O and F, is left out, so its count can be short.", "Energies are from the valence-band top, and states are counted down to −12 eV. A shell may have gaps between its marks, so its centre is a mean and needn't be a level. Weight in a distant band can pull a mark far out, and the centre too.", "The U lowers the filled states of the shell that it acts on and raises the empty ones, so these figures depend on its size.", "In reality the 5f states of Np are much changed by spin–orbit coupling and by correlation, which are left out, so their figures are only a rough guide.", "The shares of the highest filled and the lowest empty state are means over any states that are degenerate with them. Those within 0.3 eV can differ, since a flatter band nearby can outweigh that state.", "The rest of the states lies in shells that aren't named, such as most elements' outer s, or in no orbital, as between the atoms. Most metals' empty p shells aren't projected on, so their neighbours' counts and shares take in part of that weight.", "The empty d shell of Ra is projected on for the shares, and not for the counts.", "The d shells of Ra and Np are wide enough to take in part of the neighbours' states, so their weight in the filled states can be too high.", "The remaining notes are on the crystal's structure and ground state.", "Nearly all the compounds of Ra from which the hull is built are copies of like elements' compounds, so a missing competing phase is likelier than usual.", "The ground state's moments on neptunium are the spins alone, without the orbital moments that spin–orbit coupling brings. The real moments on neptunium, and their order, may be quite different, or they may vanish.", "In our tests on oxides, the gap in r²SCAN with a U missed measured ones by 0.5 eV on average, and was about as often too wide as too narrow.", "With spin–orbit coupling a gap in r²SCAN+U is usually too narrow, so it needn't be nearer the real one than the gap without.", "r²SCAN+U can choose the wrong magnetic order, or give one to a crystal that really has none."], "caution": "The crystal's structure or ground state is in some doubt; see the notes after the results.", "values": {"filled_shells": {"Cr 3d": {"electrons_per_atom": 4.1, "centre_eV": -2.6, "lower_mark_eV": -4.6, "upper_mark_eV": -0.8}, "Np 6d": {"electrons_per_atom": 1.8, "centre_eV": -4.15, "lower_mark_eV": -8.7, "upper_mark_eV": -2.6}, "Np 5f": {"electrons_per_atom": 3.7, "centre_eV": -1.96, "lower_mark_eV": -3.6, "upper_mark_eV": -0.3}, "O 2p": {"electrons_per_atom": 5.0, "centre_eV": -3.0, "lower_mark_eV": -4.7, "upper_mark_eV": -1.5}}, "shares_within_0.3_eV_of_the_valence_band_top_percent": {"Np 5f": 68, "O 2p": 29, "Ra 6d": 2, "Cr 3d": 1, "the rest": 1}, "shares_within_0.3_eV_of_the_conduction_band_bottom_percent": {"Np 5f": 78, "O 2p": 11, "Cr 3d": 6, "Ra 6d": 1, "the rest": 3}, "shares_of_the_highest_filled_state_percent": {"Np 5f": 60, "O 2p": 38, "the rest": 2}, "shares_of_the_lowest_empty_state_percent": {"Np 5f": 77, "Cr 3d": 12, "O 2p": 7, "Ra 6d": 2, "the rest": 2}, "other_spins_edge_below_the_valence_band_top_eV": 0.57, "other_spins_edge_above_the_conduction_band_bottom_eV": 0.74, "top_and_bottom_have_opposite_spins": false}, "structure": {"cell": {"a": 8.401}, "sites": [["Ra", "8c", 0.25, 0.25, 0.25], ["Cr", "4a", 0, 0, 0], ["Np", "4b", 0.5, 0.5, 0.5], ["O", "24e", 0.2435, 0, 0]], "relaxed_in": "r²SCAN+U (U = 1 eV on Cr and 1 eV on Np)", "starting_structure": "a guess, made by putting other elements into another crystal's structure, with its cell estimated from like compounds, by learned potentials and a fit to DFT's volumes"}, "ground_state": {"method": "r²SCAN+U", "program": "dft", "energy_above_hull_meV_per_atom": 0, "magnetic_order": "ferrimagnetic"}, "notes_on_the_results": {"notes": ["The remaining notes are on the crystal's structure and ground state.", "An order of the f orbitals strains the crystal by up to 0.4%, which is averaged out in the structure that is given.", "The electrons with a U may settle in several states, and this is the lowest that a search found in this cell."]}, "run_times": {"this_property": ["r²SCAN+U single point with density of states, 2 runs (10 atoms, 5×5×5 k-mesh, 12×12×12 k-mesh for the density of states, spin-polarised): 47 to 64 s each on 16 vCPUs (Intel Xeon).", "Of these, the runs added for the analysis of the shells (methods run: r²SCAN+U) used 17 vCPU-minutes.", "Of these, the runs added for the analysis of the band edges (methods run: r²SCAN+U) used 13 vCPU-minutes.", "A calculation may also rest on runs that weren't added for it."]}}